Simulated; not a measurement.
{"formula": "BaMnO3", "space_group": "P6_3/mmc", "property": "refractive index and optical absorption", "method": {"name": "r²SCAN+U by independent particles, moved to HSE06's gap, without excitons, local fields, phonons or spin–orbit coupling", "program": "dft", "known_error": "We have no test on magnets, and in our tests on 54 other crystals with direct gaps over 1.2 eV, it missed the refractive index measured below the gap by 3% on average."}, "notes": ["In a magnet one shift for all transitions is crude, and those within an ion's own shell, which colour many such crystals, are missing.", "The onsets share the error of HSE06's gap. In our tests on 44 magnetic insulators of 3d metals, HSE06 missed the measured gap, mostly an edge of absorption, by 0.7 eV on average, and was usually too wide.", "The remaining notes are on the crystal's structure and ground state.", "In our tests on oxides, the gap in r²SCAN with a U missed measured ones by 0.5 eV on average, and was about as often too wide as too narrow.", "r²SCAN+U can choose the wrong magnetic order, or give one to a crystal that really has none."], "structure": {"cell": {"a": 5.682, "c": 18.809}, "sites": [["Ba", "2a", 0, 0, 0], ["Ba", "2b", 0, 0, 0.25], ["Ba", "4f", "1/3", "2/3", 0.1278], ["Mn", "4f", "1/3", "2/3", 0.5531], ["Mn", "4f", "1/3", "2/3", 0.6849], ["O", "6g", 0.5, 0, 0], ["O", "6h", 0.5178, 0.0356, 0.25], ["O", "12k", 0.1866, 0.3732, 0.6205]], "relaxed_in": "r²SCAN+U (U = 1.7 eV on Mn)", "starting_structure": "a measured one from the Crystallography Open Database"}, "values": {"refractive_index_at_long_wavelengths": 2.25, "electronic_permittivity": 5.05, "refractive_index_at_589_nm": 2.35, "refractive_index_at_589_nm_by_polarisation": {"across c": 2.28, "along c": 2.48}, "birefringence_at_long_wavelengths": 0.166, "birefringence_at_589_nm": 0.198, "abbe_number": 15, "onset_of_direct_absorption_at_1_per_μm_eV": 3.69, "onset_above_band_gap_eV": 0.21, "onset_of_direct_absorption_at_10_per_μm_eV": 3.77, "direct_absorption_at_589_nm_per_μm": 0, "efficiency_of_an_ideal_solar_cell_0.5_μm_thick_by_direct_absorption_percent": 0.6}, "ground_state": {"method": "r²SCAN+U", "program": "dft", "energy_above_hull_meV_per_atom": 0, "magnetic_order": "antiferromagnetic"}, "notes_on_the_results": {"notes": ["Every transition is moved up by 1.17 eV, which makes the least direct gap 3.56 eV, as in HSE06. The band gap in HSE06 is 3.48 eV, and without phonons nothing is absorbed between the two.", "The transition across r²SCAN+U's least direct gap, at Γ, is forbidden or nearly so: its Kane energy 2|p|²/m is under 0.01 eV. The first transition at that point whose mean Kane energy is 1 eV or more lies 0.30 eV higher.", "The polarisations' onsets lie close together: their spread, from where one reaches 1 per μm to where all do, is 0.04 eV.", "Up to 11 eV, the mean ε₂, smoothed by 0.1 eV, has peaks of 4.6 at 4.4 eV, 7.5 at 5.4 eV, 5.8 at 6.7 eV and 3.8 at 7.9 eV."]}, "run_times": {"this_property": ["HSE06 single point with band energies (40 atoms, 32 k-points, bands at 3 k-points, spin-polarised): 2.7 min on 32 vCPUs (Intel Xeon).", "r²SCAN+U single point with independent-particle optics (40 atoms, 98 k-points, 367 bands, k·p interpolation between the k-points, spin-polarised): 3.2 min on 16 vCPUs (AMD EPYC).", "r²SCAN+U single point with independent-particle optics (40 atoms, 98 k-points, 1 k-point for the optics, 136 empty bands, spin-polarised): 2.2 min on 16 vCPUs (AMD EPYC).", "Together these used 2.9 vCPU-hours."]}}